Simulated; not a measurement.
{"formula": "Cs2TlIF2", "space_group": "P4/mmm", "property": "refractive index and optical absorption", "method": {"name": "r²SCAN+rVV10 by independent particles, moved to HSE06's gap, without excitons, local fields, phonons or spin–orbit coupling", "program": "dft", "known_error": "In our tests on 54 crystals with direct gaps over 1.2 eV, it missed the refractive index measured below the gap by 3% on average, while Abbe numbers were about a quarter too high, and absorption near the edge was often only half the measured."}, "notes": ["If p, d or f levels of Tl and I form a band edge, spin–orbit coupling mixes them, which can shrink the spread between polarisations.", "The onsets share the error of HSE06's gap. In our tests on ten halides of Tl or Pb, HSE06 without spin–orbit coupling missed the measured gap by 0.3 eV on average, either way.", "In our tests on five halides of Tl or Pb, HSE06's gap with the coupling was 0.4 to 1.0 eV narrower than the measured one.", "The remaining notes are on the crystal's structure and ground state.", "Without spin–orbit coupling, the gap in r²SCAN+rVV10 of a halide of Tl or Pb is typically about 10% too narrow.", "With spin–orbit coupling a gap in r²SCAN+rVV10 is usually too narrow, so it needn't be nearer the real one than the gap without."], "caution": "Some of these results are doubtful; see the notes after them.", "structure": {"cell": {"a": 5.064, "c": 7.639}, "sites": [["Cs", "2g", 0, 0, 0.2389], ["Tl", "1c", 0.5, 0.5, 0], ["I", "1d", 0.5, 0.5, 0.5], ["F", "2f", 0, 0.5, 0]], "relaxed_in": "r²SCAN+rVV10", "starting_structure": "a calculated one from the Alexandria database"}, "values": {"refractive_index_at_long_wavelengths": 1.83, "electronic_permittivity": 3.35, "refractive_index_at_589_nm": 1.9, "refractive_index_at_589_nm_by_polarisation": {"across c": 1.83, "along c": 2.02}, "birefringence_at_long_wavelengths": 0.122, "birefringence_at_589_nm": 0.184, "abbe_number": 14, "onset_of_direct_absorption_at_1_per_μm_eV": 2.84, "onset_above_band_gap_eV": 0.07, "onset_of_direct_absorption_at_10_per_μm_eV": 4.36, "direct_absorption_at_589_nm_per_μm": 0, "efficiency_of_an_ideal_solar_cell_0.5_μm_thick_by_direct_absorption_percent": 6.0}, "ground_state": {"method": "r²SCAN+rVV10", "program": "dft", "energy_above_hull_meV_per_atom": 44, "magnetic_order": "none"}, "notes_on_the_results": {"notes": ["Every transition is moved up by 0.55 eV, which makes the least direct gap 2.78 eV, as in HSE06. That is also its band gap.", "The transition across r²SCAN+rVV10's least direct gap, at A, is allowed: its Kane energy 2|p|²/m is 1.93 eV, as a mean over polarisations (0.00 across c and 5.8 along c).", "Some polarisation reaches 1 per μm at 2.79 eV, and at 4.60 eV all of them do, a spread of 1.81 eV. By axis, it is first reached at 4.60 eV across c and 2.79 eV along c.", "Up to 10 eV, the mean ε₂, smoothed by 0.1 eV, has peaks of 3.2 at 4.9 eV, 4.4 at 6.8 eV and 3.6 at 8.5 eV.", "Sunlight (AM1.5G) offers 3.3 mA/cm² above the band gap of 2.78 eV, of which a film 500 nm thick on a mirror, with no reflection at its front, absorbs 2.6. With only the radiative loss of a perfect absorber with that gap, a film's efficiency would be 6.0%.", "Spin–orbit coupling, which is left out, narrows the least direct gap by 0.22 eV, and may move the onsets by as much. The Abbe number would be lower, with the edge so near to blue light."]}, "run_times": {"this_property": ["HSE06 single point with band energies (6 atoms, 75 k-points, bands at 4 k-points): 10 s on 16 vCPUs (Intel Xeon).", "r²SCAN+rVV10 single point with independent-particle optics (6 atoms, 96 k-points, 48-point k-mesh for the optics, 66 bands, k·p interpolation between the k-points): 29 s on 4 vCPUs (Intel Xeon).", "r²SCAN+rVV10 single point with independent-particle optics (6 atoms, 96 k-points, 1 k-point for the optics, 13 empty bands): 23 s on 4 vCPUs (Intel Xeon).", "Together these used 6.1 vCPU-minutes."]}}